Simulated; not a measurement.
{"formula": "InAs", "crystal": "InAs", "space_group": "F-43m", "property": "how much a point defect lowers the lattice thermal conductivity", "of": {"defect": "B on As's site", "site": "4c (0.25, 0.25, 0.25)", "charge": -1, "unpaired_electrons": 1, "masses_amu": {"B": 10.8, "As": 74.9}, "1e20_per_cm3_as_percent_of_the_atoms": 0.29}, "method": {"programs": "VASP 6.6.1, with our own scripts for the relaxations and force constants", "steps": ["The defect's spin and starting structure were taken from a separate search of ours in VASP, among several structures.", "The aim was to relax it in r²SCAN in supercells of 64 and 216 sites, and in HSE06 and PBEsol in 64, in a uniform background charge, and to take its force constants from moving the nearby atoms by ±0.02 Å, for its scattering of phonons. The runs have a cutoff of 420 eV and one k-point, away from Γ, but for r²SCAN's relaxation in the small supercell, which has 4 symmetric ones."], "sites_in_the_supercells": {"small": 64, "large": 216}}, "no_result": "Relaxed in r²SCAN, in the small supercell with 4 symmetric k-points, its highest filled level reaches the lowest empty one of that spin. Its vibrations would then mix those levels, which force constants don't describe.", "structure": {"host": {"cell_in_Å": {"r²SCAN": {"a": 6.131}, "HSE06": {"a": 6.109}, "PBEsol": {"a": 6.123}}, "sites_in_r²SCAN": [["In", "4a", 0.0, 0.0, 0.0], ["As", "4c", 0.25, 0.25, 0.25]], "starting_structure": "a measured one from the Crystallography Open Database"}}, "notes": ["VASP prints its BRMIX warning once in a charged cell's first, rough run, since that starts from neutral atoms' density. That one is harmless."], "run_times": ["r²SCAN relaxation in VASP (64 atoms): 1,123 s on 32 vCPUs (Intel Xeon)."]}